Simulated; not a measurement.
{"film": "amorphous In–Zn oxide (In:Zn = 2:1)", "atoms_in_a_cell": {"In": 48, "Zn": 24, "O": 96}, "method": "Plane-wave PAW calculations in our DFT code, on periodic amorphous cells of about 72 metal atoms, which a learned potential quenched and r²SCAN relaxed. The other methods are single points there, and the nuclei are at rest. DD-PBE0 has 1/ε∞ of exact exchange, and HISS is a double range-separated hybrid. DD-RSH-CAM has Thomas and Fermi's range here, counting the d shells, which isn't fitted to ε(q) as the published method's is. In the gaps that share is 0.246 and that range 1.28 Å⁻¹, while for ε∞ DD-PBE0's share is 1.11 over r²SCAN's ε∞ of the cell. The structures are from the one k-point (¼, ¼, ¼), and the levels and masses from a 2×2×2 mesh that includes Γ. Permittivities are by perturbation theory, with the field on a shifted 2×2×2 mesh. The middle of the smooth cutoff is at 540 eV, or 510 in the hybrids and 570 in TASK, and the ageing's trials were at 330.", "film's_making": "The film is modelled by 8 cubic, periodic and stoichiometric cells of 168 atoms, with no surface and no hydrogen of their own. A learned potential cooled each from a melt, at 30 K/ps from 1,900 to 700 K, at no pressure. Most compositions were cooled more slowly, but those like this one then tend to crystallise. r²SCAN relaxed the cells to zero pressure, though a cube keeps a shear stress of about 1 GPa, and aged them: it put a vacancy (neutral, and +2) or a proton at each O, or a hydride beside each metal atom, relaxed, undid that and relaxed again, and kept any form that was over 0.04 eV lower with no O–O or metal–metal bond. A wider search can still find lower ones. A sputtered or ALD film isn't made so, and its structure may differ.", "definitions": "The gap is from the highest filled level to the lowest empty one. The former is a localised tail state, so it isn't a Tauc gap. An edge's zero is the electrostatic potential within 0.5 Å of the O nuclei, less the free atom's, as a mean. It depends on the PAW datasets, so only changes between films in one method mean anything. Those aren't band offsets, since the zero moves with O's neighbours, as a core level does. The mass is the mean of three at the conduction band's minimum, with no carriers. The ions' part is harmonic and at fixed strain, and one soft mode can raise it greatly, so a film's is its cells' median. A metal atom is bonded to each O within 2.65 Å for In, 2.4 for Ga and 2.5 for Zn. The number of atoms that a state is spread over is the inverse of the sum of their shares' squares. Bragg strength is the mean of the three largest |⟨exp(ik·r)⟩|², and crystal-like atoms are counted by Steinhardt's q₆, each for the more ordered of the cations and the anions. A cell that passed 0.35 or 25% was dropped.", "known_errors": "In one cell of InGaZnO₄, Γ alone gave gaps within 0.05 eV (1.1%) of this mesh's in r²SCAN, TASK, HSE06, PBE0, DD-RSH-CAM and G₀W₀, and finer meshes raised r²SCAN's ε∞ by 0.4%. G₀W₀'s gap there, at Γ, was 21% wider from HSE06 than from r²SCAN. Before any ageing, eight cells of InGaZnO₄ that were three times as large had mean gaps at Γ 11 ± 4% narrower in r²SCAN and 7 ± 2% in HSE06 than eight of this size (with standard errors). So the gap isn't converged in size, probably since a larger cell holds a deeper tail state. In r²SCAN those cells were 1.3 ± 0.8% denser, and their mean bonds 0.1 to 0.2% longer. For ten cells drawn at random across the films, r²SCAN in VASP (at 600 eV, with its own PAW datasets) gave gaps at Γ 1.2 to 2.7% narrower than our DFT code's, and pressures of 0.8 to 1.1 GPa, which our DFT code's stiffnesses turn into 0.8 to 1.2% more volume. With harder datasets, at 750 eV and Γ alone, one of them had −0.6 GPa.", "lab_check": "Against measured films, r²SCAN's densities of InGaZnO₄, In₂O₃ and Ga₂O₃ were 2.3% off and the peaks of six bond lengths 0.9% (root mean squares), within our bars of 5 and 2%. Ten measured gaps, of eight compositions from In:Ga:Zn 1:0:1 to Ga₂O₃, were compared with the nearest of ours. On average HSE06's were 21% too narrow, which misses our bar of 15%, r²SCAN's 56%, TASK's 25% and those of G₀W₀ on r²SCAN 6%, while HISS's were 8% too wide, DD-PBE0's 9% and DD-RSH-CAM's 34%. A measured gap is an extrapolated onset, which leaves out the tail states that set these. HSE06's changes with composition were off by 18% of the measured changes (0.14 eV), within our bar of 50%. With no bar set, for InGaZnO₄ and Ga₂O₃ the root of DD-PBE0's ε∞ was 3 to 5% under the refractive index at 620 to 980 nm, and that ε∞ with the ions' part was 1 and 10% over the static permittivity. The masses and edges weren't checked.", "network_in_r²SCAN": {"percent_of_atoms_by_their_number_of_bonds": {"In": {"4": 4, "5": 44, "6": 51, "7": 0}, "Zn": {"3": 1, "4": 75, "5": 24}, "O": {"3": 23, "4": 76, "5": 2}}, "bonds'_quartiles_Å": {"In–O": [2.112, 2.163, 2.227], "Zn–O": [1.948, 1.994, 2.053]}, "percent_of_linked_polyhedra_that_share": {"a corner": 73, "an edge": 27, "a face": 1}, "radius_of_a_cell's_widest_void_to_the_nuclei_Å": 2.5, "Bragg_strength": 0.21, "percent_of_crystal-like_atoms": 5, "mean_Bader_charges_e": {"In": 1.92, "Zn": 1.29, "O": -1.28}}, "edge_states_in_HSE06": {"highest_filled": {"atoms_that_it_is_spread_over": 13, "percent_on": {"In": 3, "Zn": 12, "O": 85}}, "lowest_empty": {"atoms_that_it_is_spread_over": 154, "percent_on": {"In": 37, "Zn": 13, "O": 50}}}, "warnings_on_these_values": ["permittivities: soft_polar_mode (in 7 of 8 cells)"], "values": {"gap, in eV": {"mean": {"r²SCAN": 0.86, "TASK": 1.71, "HSE06": 1.9, "HISS": 2.78, "DD-PBE0": 2.55, "DD-RSH-CAM": 3.34, "G₀W₀ on r²SCAN": 2.17}, "standard_deviation_over_cells": {"r²SCAN": 0.08, "TASK": 0.09, "HSE06": 0.06, "HISS": 0.06, "DD-PBE0": 0.06, "DD-RSH-CAM": 0.06, "G₀W₀ on r²SCAN": 0.07}}, "valence edge against a reference at the O atoms, in eV": {"mean": {"r²SCAN": -10.19, "TASK": -10.69, "HSE06": -11.0, "HISS": -12.01, "DD-PBE0": -11.38, "DD-RSH-CAM": -12.2}, "standard_deviation_over_cells": {"r²SCAN": 0.08, "TASK": 0.09, "HSE06": 0.06, "HISS": 0.06, "DD-PBE0": 0.06, "DD-RSH-CAM": 0.05}}, "conduction edge against a reference at the O atoms, in eV": {"mean": {"r²SCAN": -9.34, "TASK": -8.98, "HSE06": -9.09, "HISS": -9.22, "DD-PBE0": -8.83, "DD-RSH-CAM": -8.87}, "standard_deviation_over_cells": {"r²SCAN": 0.02, "TASK": 0.03, "HSE06": 0.03, "HISS": 0.03, "DD-PBE0": 0.03, "DD-RSH-CAM": 0.03}}, "electron's effective mass, in m₀": {"mean": {"r²SCAN": 0.191, "TASK": 0.246, "HSE06": 0.221}, "standard_deviation_over_cells": {"r²SCAN": 0.003, "TASK": 0.004, "HSE06": 0.003}}, "optical permittivity ε∞": {"mean": {"r²SCAN": 4.54, "DD-PBE0": 4.06}, "standard_deviation_over_cells": {"r²SCAN": 0.04, "DD-PBE0": 0.04}}, "ions' part of the static permittivity": {"median": {"r²SCAN": 10.2}, "standard_deviation_over_cells": {"r²SCAN": 0.6}}, "density, in g/cm³": {"mean": {"r²SCAN": 6.48}, "standard_deviation_over_cells": {"r²SCAN": 0.05}}, "mean In–O bond, in Å": {"mean": {"r²SCAN": 2.179}, "standard_deviation_over_cells": {"r²SCAN": 0.004}}, "mean Zn–O bond, in Å": {"mean": {"r²SCAN": 2.013}, "standard_deviation_over_cells": {"r²SCAN": 0.012}}, "mean number of bonds of In": {"mean": {"r²SCAN": 5.47}, "standard_deviation_over_cells": {"r²SCAN": 0.06}}, "mean number of bonds of Zn": {"mean": {"r²SCAN": 4.23}, "standard_deviation_over_cells": {"r²SCAN": 0.1}}, "mean number of bonds of O": {"mean": {"r²SCAN": 3.79}, "standard_deviation_over_cells": {"r²SCAN": 0.02}}}, "ageing_in_r²SCAN": {"trials": 2943, "of_which_lowered_the_cell": 5, "lower_forms_taken": 3, "each_cell's_fall_in_energy_eV": [0.0, 0.0, 0.05, 0.0, 0.0, 0.14, 0.0, 0.22], "like_trials_afterwards_at_random_sites": 192, "falls_of_over_0.04_eV_in_those": []}, "note_on_the_runs": "A run of the ageing, or of its test, holds dozens to hundreds of relaxations, of which only the longest gives the steps and atoms below. A figure in a warning there is one run's.", "run_times": ["anneals by molecular dynamics, and relaxations with a learned potential, and not DFT, 3 runs (168 atoms): 133 to 967 s each on one shared H100.", "r²SCAN relaxation of the atoms and the volume, in our DFT code, 10 runs (168 atoms): 8 to 14 s each on one H200.", "r²SCAN relaxations that age the cell, in our DFT code, 12 runs (167 to 169 atoms): 85 to 1,223 s each on one H200.", "permittivities by perturbation theory, in r²SCAN and then DD-PBE0, in our DFT code, 8 runs (168 atoms): 167 to 186 s each on one H200.", "single points in r²SCAN, TASK, HSE06, HISS, DD-PBE0, DD-RSH-CAM, with the search for lower states, in our DFT code, 8 runs (168 atoms): 188 to 225 s each on one H200.", "G₀W₀ on r²SCAN, in our DFT code, 8 runs (168 atoms): 38 to 48 s each on one H200.", "effective masses by perturbation theory, in r²SCAN, TASK and HSE06, in our DFT code, 8 runs (168 atoms): 21 to 30 s each on one H200.", "r²SCAN relaxations that test the cell's ageing, in our DFT code, 8 runs (167 atoms): 90 to 109 s each on one H200.", "r²SCAN relaxation of the atoms and the volume, in our DFT code (168 atoms): 29 s on 16 vCPUs (AMD EPYC)."]}